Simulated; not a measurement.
{"material": "amorphous Sb₂₂Te₃₂Se₂₄S₂₂", "nominal_atomic_percent": {"S": 22.0, "Sb": 22.0, "Se": 24.0, "Te": 32.0}, "how_its_cells_were_made": "A learned potential (a NEP) cooled 6 melts of about 100 atoms (starting temperature 1200 K) at 0.7 K/ps, under 0.3 GPa, and another, PET-MAD, annealed them. VASP, in r²SCAN+rVV10 without spin, then relaxed each glass's atoms and volume at 0 K. The melts were cooled under a load, which was chosen to bring six trial glasses near their measured densities. So fast a quench leaves more disorder than a real glass has, and the composition may really crystallise or unmix.", "cell": "Number 5 of 6. One cell's values scatter about the glass's.", "atoms_in_the_cell": {"S": 22, "Sb": 22, "Se": 24, "Te": 32}, "structure": {"method": "A learned potential's quench, last relaxed in r²SCAN+rVV10 by our DFT code.", "cubic_cell_side_angstrom": 14.613, "positions_angstrom": {"S": [[3.66, 2.29, 11.01], [7.47, 3.44, 2.49], [2.62, 5.29, 2.45], [12.6, 9.16, 8.58], [8.82, 12.37, 5.05], [3.22, 11.99, 8.27], [5.85, 6.91, 3.15], [5.58, 1.62, 14.31], [12.24, 4.14, 14.27], [9.78, 1.18, 8.64], [11.03, 12.18, 10.09], [11.36, 1.33, 1.7], [3.08, 7.78, 9.09], [2.88, 11.24, 11.52], [11.73, 10.71, 3.93], [9.08, 9.46, 8.8], [12.41, 2.89, 6.68], [3.14, 7.19, 5.61], [2.18, 7.74, 12.69], [7.0, 1.38, 10.91], [13.82, 10.22, 11.78], [5.51, 8.69, 11.91]], "Sb": [[10.98, 13.11, 4.0], [0.91, 10.53, 9.98], [11.09, 9.71, 10.4], [4.7, 10.48, 9.74], [5.77, 3.08, 12.2], [1.48, 4.24, 8.01], [13.05, 12.63, 11.52], [9.17, 2.51, 10.66], [10.72, 9.16, 6.85], [13.25, 14.55, 0.68], [3.73, 9.61, 13.33], [4.22, 5.39, 4.28], [3.56, 10.77, 6.14], [10.02, 9.34, 2.84], [7.09, 1.74, 4.34], [3.88, 6.66, 11.27], [12.92, 1.43, 8.61], [7.65, 6.61, 4.85], [9.93, 2.94, 6.9], [7.9, 1.78, 0.7], [12.88, 3.23, 1.89], [4.77, 7.16, 7.43]], "Se": [[12.14, 13.29, 6.4], [2.03, 8.54, 2.31], [8.41, 7.92, 13.4], [6.28, 12.56, 10.12], [0.33, 1.87, 1.0], [8.55, 4.06, 13.63], [0.79, 13.16, 13.71], [9.65, 1.4, 4.87], [0.92, 1.77, 8.48], [4.43, 2.73, 6.94], [4.92, 5.95, 14.17], [12.59, 3.25, 10.52], [1.1, 4.07, 5.27], [7.08, 14.47, 2.57], [14.5, 8.23, 5.76], [11.31, 7.34, 3.84], [5.71, 9.6, 6.99], [0.2, 12.98, 9.65], [1.59, 4.89, 10.9], [8.24, 9.13, 4.86], [10.44, 6.45, 6.81], [6.24, 4.89, 9.76], [13.95, 13.4, 3.02], [4.91, 12.6, 4.84]], "Te": [[12.17, 9.08, 0.42], [5.9, 12.19, 13.82], [3.07, 14.47, 13.92], [10.13, 5.87, 9.28], [4.31, 9.82, 2.72], [9.93, 12.29, 7.24], [14.06, 0.88, 4.47], [13.55, 5.56, 8.26], [14.5, 6.76, 10.56], [6.68, 3.8, 7.48], [2.01, 2.13, 12.78], [3.83, 1.19, 2.95], [7.71, 7.2, 9.46], [6.3, 13.79, 6.62], [10.82, 7.28, 13.38], [14.28, 5.37, 13.9], [7.1, 10.86, 1.29], [9.24, 12.69, 1.29], [2.18, 1.02, 5.12], [4.01, 3.68, 1.3], [7.34, 5.92, 0.27], [14.1, 6.82, 1.58], [1.14, 10.94, 0.43], [7.92, 11.82, 11.9], [9.67, 5.48, 3.12], [13.95, 5.84, 4.9], [0.09, 9.63, 3.63], [3.15, 12.26, 1.99], [4.39, 0.44, 8.12], [11.05, 11.52, 14.06], [12.79, 1.23, 12.12], [10.1, 0.56, 12.46]]}}, "density": {"method": "The volume that VASP's r²SCAN+rVV10 gave after the learned potential's quench.", "known_error": "It was about 4% under the measured density in 32 chalcogenide glasses and films.", "g_per_cm3": 4.98}, "thermal_conductivity": {"method": "Calculated by the harmonic theory of Allen and Feldman, in r²SCAN+rVV10 without spin, by our plane-wave PAW DFT code. That relaxed the cell's atoms again at its volume, to 0.003 eV/Å, and found its force constants by perturbation theory, at 300 eV and Γ. They were interpolated to 4×4×4 wavevectors. The long-ranged forces of the Born charges are left out in this cell, where the filled and empty levels at that k-point, which may be a defect's, lie within 0.5 eV, and the levels there are smeared by 0.05 eV. A mode's diffusivity sums its couplings to the others by the heat flux, and we gave that sum's delta function a Gaussian's standard deviation of 0.34 meV, which is four spacings of the lower half of the modes. The modes have Bose–Einstein statistics, and the structure is frozen at every temperature. Anharmonicity, the long free paths of sound waves, any electrons' heat and a film's interfaces are left out.", "known_error": "It usually reads low, and it failed its check on changes. For about 35 chalcogenide glasses and films at room temperature, it gave a median of about 0.75 of the measured value, and 0.6 to 1.15 for eight in ten. Most bulk selenides read about 0.7, as did Ge₂Sb₂Te₅, the best-measured film, while one laboratory's films and two Te-rich glasses mostly read high. It followed the changes among bulk Ge–Ga–Se glasses, but among like tellurides it did worse than assuming none. Other temperatures are unchecked, and many such glasses soften or crystallise below 600 K.", "at_300_k_w_per_m_k": 0.139, "along_x_y_and_z_at_300_k_w_per_m_k": [0.136, 0.135, 0.147], "by_temperature_w_per_m_k": {"100 K": 0.13, "150 K": 0.135, "200 K": 0.138, "250 K": 0.139, "300 K": 0.139, "400 K": 0.14, "500 K": 0.14, "600 K": 0.14}}, "run_times": ["r²SCAN+rVV10 relaxation, perturbation theory and Allen–Feldman sums in our DFT code (100 atoms): 1,166 s on 16 vCPUs (AMD EPYC)."]}